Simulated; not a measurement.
{"formula": "Sc3GaS6", "space_group": "Cmc2_1", "property": "band gap under pressure", "method": {"name": "r²SCAN, from cells of slightly less and more volume with the shape and atoms relaxed, at 0 K", "program": "dft", "known_error": "In our tests of r²SCAN on nine mostly stiff crystals without moments, the gap's dE/d ln V was on average 1.0 eV from the measured one and its dE/dP 7 meV per GPa, though a soft crystal's error per GPa can be many times that."}, "notes": ["The remaining notes are on the crystal's structure and ground state.", "The gap in r²SCAN is typically 20 to 30% too narrow, by our tests."], "values": {"gap_slope_with_pressure_meV_per_GPa": -24.3, "gap_slope_with_log_volume_eV": 1.84, "least_direct_gap_slope_with_log_volume_eV": 1.84, "hydrostatic_bulk_modulus_GPa": 75.5}, "structure": {"cell": {"a": 10.172, "b": 12.707, "c": 6.168}, "sites": [["Sc", "4a", 0, 0.0947, 0], ["Sc", "8b", 0.185, 0.4024, 0.0979], ["Ga", "4a", 0, 0.2957, 0.6268], ["S", "4a", 0, 0.2833, 0.2634], ["S", "4a", 0, 0.4599, 0.7831], ["S", "8b", 0.1636, 0.0345, 0.2971], ["S", "8b", 0.1691, 0.2259, 0.819]], "relaxed_in": "r²SCAN", "starting_structure": "a calculated one from the Alexandria database"}, "ground_state": {"method": "r²SCAN", "program": "dft", "energy_above_hull_meV_per_atom": 75, "band_gap_eV": 1.86, "magnetic_order": "none"}, "notes_on_the_results": {"notes": ["With 2% less and more volume (steps of 0.02 in ln V), and the shape and atoms relaxed, the pressure changes by +1.58 and −1.44 GPa, which is a bulk modulus of 75.5 GPa. Each 1% of volume changes a by 0.27%, b by 0.44% and c by 0.29%.", "The r²SCAN gap changes by −37 meV when squeezed and by +36 meV when stretched, so dE/d ln V is 1.84 eV and dE/dP is −24.3 meV per GPa.", "The gap stays direct, so the least direct gap has nearly the same slope."]}, "run_times": {"this_property": ["r²SCAN relaxation in a fixed cell, 6 runs (20 atoms, 90 k-points): from 12 s (3 steps) to 33 s (4 steps) on 16 vCPUs, summing to 2.2 min.", "r²SCAN single point with band energies, 3 runs (20 atoms, 24 k-points, bands at 40 k-points): 8 to 16 s each on 16 vCPUs, summing to 34 s.", "Together these used 45 vCPU-minutes."]}}